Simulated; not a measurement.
{"formula": "InCl4", "space_group": "C2/m", "property": "orbital make-up of the electronic states", "method": {"name": "r²SCAN+rVV10, with Löwdin's projections of the states", "program": "our DFT code", "known_error": "In our tests on 61 crystals, our DFT code and VASP agreed within 0.05 eV on a centre and 1 point on a share nine times in ten, but another choice of orbitals often changes a share by 10 to 60% of itself, and typically moves a centre by 0.1 eV, or by 0.3 for an early metal's d and 0.7 for a metal's p."}, "notes": ["Our DFT code projects the states on free atoms' orbitals, made orthogonal by Löwdin's method, and our own script averages over energy, so counts and shares are approximate.", "A shell's centre is the mean energy of the middle 80% of its filled states, over all its element's atoms, and its marks are the means around their 10% and 90% points. Its count includes its share of the bonds, so a formally empty shell has one too.", "Energies are from the valence-band top, and states are counted down to −17 eV. A shell may have gaps between its marks, so its centre is a mean and needn't be a level. Weight in a distant band can pull a mark far out, and the centre too.", "The shares of the highest filled and the lowest empty state are means over any states that are degenerate with them. Those within 0.3 eV can differ, since a flatter band nearby can outweigh that state.", "The rest of the states lies in shells that aren't named, such as most elements' outer s, or in no orbital, as between the atoms.", "These states are calculated without spin–orbit coupling, which would split In 5p.", "The remaining notes are on the crystal's structure and ground state.", "The gap of a halide in r²SCAN+rVV10 is typically 25 to 35% too narrow, by our tests."], "structure": {"cell": {"a": 6.423, "b": 11.093, "c": 8.85, "beta": 101.52}, "sites": [["In", "4g", 0, 0.1674, 0], ["Cl", "4i", 0.1036, 0, 0.835], ["Cl", "4i", 0.349, 0, 0.5114], ["Cl", "8j", 0.1318, 0.3229, 0.8326]], "relaxed_in": "r²SCAN+rVV10", "starting_structure": "a calculated one from the Open Quantum Materials Database"}, "values": {"filled_shells": {"In 5s": {"electrons_per_atom": 0.8, "centre_eV": -6.39, "lower_mark_eV": -15.1, "upper_mark_eV": -4.8}, "In 5p": {"electrons_per_atom": 1.4, "centre_eV": null, "lower_mark_eV": null, "upper_mark_eV": -2.5}, "Cl 3p": {"electrons_per_atom": 5.3, "centre_eV": -2.1, "lower_mark_eV": -4.4, "upper_mark_eV": -0.6}}, "shares_within_0.3_eV_of_the_valence_band_top_percent": {"Cl 3p": 99}, "shares_within_0.3_eV_of_the_conduction_band_bottom_percent": {"Cl 3p": 87, "In 5s": 1, "In 5p": 1, "the rest": 11}, "shares_of_the_highest_filled_state_percent": {"Cl 3p": 99, "the rest": 1}, "shares_of_the_lowest_empty_state_percent": {"Cl 3p": 86, "In 5s": 2, "In 5p": 1, "the rest": 12}}, "ground_state": {"method": "r²SCAN+rVV10", "program": "our DFT code", "energy_above_hull_meV_per_atom": 36, "magnetic_order": "none"}, "notes_on_the_results": {"notes": ["Part of In 5p lies far down, among the s bands, which pull its lower mark down to −14.9 eV, and can pull its centre too, which comes out at −7.57 eV, so neither is given as a value."]}, "run_times": {"this_property": ["Our DFT code, r²SCAN+rVV10 single point with density of states (10 atoms, 75 k-points, 700-point k-mesh for the density of states): 26 s on 16 vCPUs (Intel Xeon)."]}}